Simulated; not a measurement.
{"property": "core-level binding energies and their shifts (XPS)", "surface": "bare RuAl(110)", "species": "SiMe3(NHSiMe3) (hexamethyldisilazane), after a reaction on the surface. It is split into C5H16NSi2 (bonded to the surface's Ru) and CH3 (bonded to the surface's Ru). Within the adsorbate 1 Si–C bond opened.", "structure_from": "r²SCAN+rVV10 in our DFT code relaxed it, after a search with a learned potential. That search was for the whole adsorbate and met this product on the way, so other products may lie lower, and the barrier to it wasn't calculated. In that functional it lies at -2.08 eV from the clean slab and the free adsorbate.", "series": ["Core levels of the products of the adsorption of trimethylsilyl compounds, Me3SiX, on bare RuAl(110), changing the group X", "Core levels of the products of the adsorption of SiMe3(NHSiMe3) on bare silicides and aluminides, changing the compound"], "slab": "The slab was cut from the bulk crystal, with 4 atomic layers. The lowest 2 are held at the bulk's places. Here its cell has 32 Ru, 32 Al, 2 Si, 6 C, 19 H and N in all, on 1.00 nm², which makes 1.00 of the added species per nm².", "definition": "A binding energy is the energy that takes one electron out of that atom's core shell, with the other electrons relaxed and the nuclei held, as in the main line of an X-ray photoelectron spectrum (XPS). It counts from the Fermi level. For a shift from a gas, the clean face's work function is added. A shift is this line less the other, so that a positive one is a higher binding energy. Its initial-state part is the change in the depth of the shell's Kohn–Sham level without a hole, and its final-state part is the rest, which is negative where the hole is better screened. Satellites, multiplets and vibrations are left out.", "method": "Plane-wave PAW DFT in VASP 6.6.1, in r²SCAN, RPBE and PBEsol, all on that one structure, with a cutoff of 450 eV, real-space projectors, Gaussian smearing of 0.15 eV, a Γ-centred 3×3 mesh, and the Coulomb kernel cut off across the vacuum. The PAW files are Ru, Al_GW, Si_GW, C, H and N_GW. Each energy is the difference of two self-consistent total energies, with and without the hole (ΔSCF). The hole is spherical and has no spin, and the rest of the core is frozen. The runs have no spin. The electron goes to the Fermi level. Our own classical correction, for a charge and its mirror image with the calculated dipole, takes out the repulsion of the hole's periodic images. Charges are Bader's, from critic2, and count the hole's own. They're only a rough guide to a shift, since a hole makes its atom's basin swell, and the border between two atoms of one element moves easily. So a species' gain of Bader electrons overstates what the hole draws from the slab, most of all where its atom is bonded to the surface. A bond here is a distance within about 0.4 Å of the sum of two covalent radii. For H that is 0.3 Å, so a line's fragment may be named without an H that bridges to the surface.", "scale": "The calculation gives only differences, so each functional is made to match one measured line of each element, which no shift depends on: Si 2p3/2 at 107.1 eV in SiH4 gas (our estimate from the 107.3 eV that Ozaki et al., 2016 give for Si 2p, which we take for the doublet's centre); N 1s at 405.52 eV in NH3 gas (as given by Jana and Herbert, 2023); C 1s at 290.84 eV in CH4 gas (as given by Wang and Chong, 2025); Ru 3d5/2 at 280 eV from the Fermi level in ruthenium (as given by the X-Ray Data Booklet); Al 2p3/2 at 72.7 eV from the Fermi level in aluminium (as given by Preobrajenski et al., 2021).", "known_errors": "Our lab check was on faces of metals, clean and with atoms or small molecules. r²SCAN missed 19 measured shifts of the substrate's own top atoms by 0.07 eV on average, or 20% of their mean size (RPBE by 0.06 eV and PBEsol by 0.06 eV), and by 0.1 at most, and had the right sign in 15 of the 15 of 0.2 eV or more. It missed 34 binding energies by 0.20 eV on average, or 0.05% (RPBE by 0.26 eV and PBEsol by 0.27 eV), and by 0.7 at most. In a change of those from one species or surface to another it missed by 0.29 eV, or 23% of the changes' mean size. That met our own marks. It had no case like this one, with such a species on this sort of substrate, so these values' errors may be larger. The scale of Ru and Al is set in a metallic crystal, and carries over to other materials less well. On such scales r²SCAN's binding energies of gases were off from measurements by -0.1 to +0.1 eV for Sn, -1.2 to -0.3 eV for Ti, -1.1 to -0.3 eV for Cr, +0.3 to +0.4 eV for Fe and +0.2 to +0.9 eV for Co (at most 0.3%), and no other element was tested. A distance between such a line and another element's has that error too, and shifts between like compounds should be surer. On the molecules by which we chose the PAW files, r²SCAN's shifts differed on average from those of all-electron PySCF, whose whole core relaxes, by 0.18 eV for Si (7%; 6 molecules; 0.11 eV in the final-state part alone), 0.04 eV for N (1%; 8 molecules; 0.02 eV in the final-state part alone), 0.05 eV for C (1%; 10 molecules; 0.03 eV in the final-state part alone), 0.34 eV for Ru (5%; 3 molecules; 0.07 eV in the final-state part alone) and 0.15 eV for Al (6%; 6 molecules; 0.09 eV in the final-state part alone). In tests on Al, Cu or Ru, a line moved by 0.02 eV on average and 0.07 at most with the holes twice as far apart, at the same coverage (6 holes, in PBEsol); by 0.01 eV on average and 0.02 at most with a finer k-mesh (6 holes, in PBEsol); by 0.04 eV on average and 0.14 at most with a cutoff of 600 eV and exact projectors (6 holes, in r²SCAN). At the top of a tall species the holes' distance moved one by 0.11 eV. No thicker slab of a metal was tested. No shift of a surface species from a free molecule was checked against measurements, and such a one also has the error of the face's vacuum level. The lines are for this coverage, and include the field of the species in the other cells. In three PBEsol tests outside metals, a quarter of the coverage moved a line by 0.14 to 0.37 eV, or 14 to 27% of the species' change to the vacuum level. A line also depends on its structure: bonds 0.02 Å shorter moved one molecule's Hf 4f by 0.22 eV.", "substrate": {"about": "Its own lines are of a hole in a supercell of 128 atoms of the bulk crystal, at the slab's calculated lattice. The scales' crystals have lattices of their own, so even a pure metal's line can differ a little from the one that sets its scale.", "binding_energy_eV": {"Ru 3d5/2": {"r²SCAN": 278.67, "RPBE": 278.71, "PBEsol": 278.68}, "Al 2p3/2": {"r²SCAN": 71.62, "RPBE": 71.71, "PBEsol": 71.67}}, "clean_face's_work_function_eV": {"r²SCAN": 4.75, "RPBE": 4.58, "PBEsol": 4.8}, "work_function_with_the_species_in_r²SCAN_eV": 3.8}, "lines": [{"line": "Si 2p3/2", "atom": "Si1", "which_is": "Si in C5H16NSi2, bonded to N and 2 C, and to Ru of the surface", "atoms_like_it_with_itself": 1, "bond_lengths_ang": {"N": [1.82], "C": [1.9, 1.9], "surface Ru": [2.44]}, "height_over_the_clean_face's_outermost_heavy_atom_ang": 2.4, "binding_energy_eV": {"r²SCAN": 99.95, "RPBE": 99.98, "PBEsol": 100.01}, "shifts": [{"from": "free SiMe3(NHSiMe3)'s Si bonded to N and 3 C", "eV": {"r²SCAN": -1.2, "RPBE": -1.24, "PBEsol": -1.08}, "initial-state_part_in_r²SCAN_eV": 1.35, "final-state_part_in_r²SCAN_eV": -2.55}], "in_r²SCAN": {"bader_charge_without_and_with_the_hole_e": [2.19, 1.43], "species'_gain_of_bader_electrons_with_the_hole": 1.0, "correction_for_the_hole's_images_already_included_eV": -0.02}}, {"line": "N 1s", "atom": "N2", "which_is": "N in C5H16NSi2, bonded to H and 2 Si, and to Ru of the surface", "atoms_like_it_with_itself": 1, "bond_lengths_ang": {"H": [1.02], "Si": [1.78, 1.82], "surface Ru": [2.22]}, "height_over_the_clean_face's_outermost_heavy_atom_ang": 2.4, "binding_energy_eV": {"r²SCAN": 397.96, "RPBE": 397.99, "PBEsol": 398.1}, "shifts": [{"from": "free SiMe3(NHSiMe3)'s N bonded to H and 2 Si", "eV": {"r²SCAN": -0.41, "RPBE": -0.45, "PBEsol": -0.29}, "initial-state_part_in_r²SCAN_eV": 2.12, "final-state_part_in_r²SCAN_eV": -2.53}], "in_r²SCAN": {"bader_charge_without_and_with_the_hole_e": [-1.82, -1.55], "species'_gain_of_bader_electrons_with_the_hole": 0.65, "correction_for_the_hole's_images_already_included_eV": -0.03}}, {"line": "C 1s", "atom": "C3", "which_is": "C in CH3, bonded to 3 H, and to 2 Ru of the surface", "atoms_like_it_with_itself": 1, "bond_lengths_ang": {"H": [1.09, 1.09, 1.19], "surface Ru": [2.21, 2.28]}, "height_over_the_clean_face's_outermost_heavy_atom_ang": 1.9, "binding_energy_eV": {"r²SCAN": 283.86, "RPBE": 283.94, "PBEsol": 284.01}, "shifts": [{"from": "free SiMe3(NHSiMe3)'s C bonded to 3 H and Si", "eV": {"r²SCAN": -0.98, "RPBE": -1.04, "PBEsol": -0.83}, "initial-state_part_in_r²SCAN_eV": 2.19, "final-state_part_in_r²SCAN_eV": -3.17}], "in_r²SCAN": {"bader_charge_without_and_with_the_hole_e": [-0.32, -1.11], "species'_gain_of_bader_electrons_with_the_hole": 0.74, "correction_for_the_hole's_images_already_included_eV": -0.01}}, {"line": "Si 2p3/2", "atom": "Si4", "which_is": "Si in C5H16NSi2, bonded to N and 3 C", "atoms_like_it_with_itself": 1, "bond_lengths_ang": {"N": [1.78], "C": [1.87, 1.87, 1.87]}, "height_over_the_clean_face's_outermost_heavy_atom_ang": 3.5, "binding_energy_eV": {"r²SCAN": 100.82, "RPBE": 100.8, "PBEsol": 100.77}, "shifts": [{"from": "free SiMe3(NHSiMe3)'s Si bonded to N and 3 C", "eV": {"r²SCAN": -0.33, "RPBE": -0.43, "PBEsol": -0.31}, "initial-state_part_in_r²SCAN_eV": 1.43, "final-state_part_in_r²SCAN_eV": -1.76}], "in_r²SCAN": {"bader_charge_without_and_with_the_hole_e": [2.86, 2.11], "species'_gain_of_bader_electrons_with_the_hole": 0.57, "correction_for_the_hole's_images_already_included_eV": -0.1}}, {"line": "C 1s", "atom": "C5", "which_is": "C in C5H16NSi2, bonded to 3 H and Si", "atoms_like_it_with_itself": 5, "bond_lengths_ang": {"H": [1.09, 1.09, 1.09], "Si": [1.87]}, "height_over_the_clean_face's_outermost_heavy_atom_ang": 3.5, "binding_energy_eV": {"r²SCAN": 284.12, "RPBE": 284.16, "PBEsol": 284.11}, "shifts": [{"from": "free SiMe3(NHSiMe3)'s C bonded to 3 H and Si", "eV": {"r²SCAN": -0.72, "RPBE": -0.82, "PBEsol": -0.73}, "initial-state_part_in_r²SCAN_eV": 1.14, "final-state_part_in_r²SCAN_eV": -1.86}], "in_r²SCAN": {"bader_charge_without_and_with_the_hole_e": [-0.79, -1.44], "species'_gain_of_bader_electrons_with_the_hole": 0.48, "range_of_the_like_atoms'_initial-state_shifts_from_this_one_eV": [-0.25, 0.29], "correction_for_the_hole's_images_already_included_eV": -0.09}}, {"line": "Ru 3d5/2", "atom": "Ru6", "which_is": "surface Ru bonded to H, 6 Al and 4 Ru, and to C of the species", "atoms_like_it_with_itself": 1, "bond_lengths_ang": {"H": [1.8], "Al": [2.55, 2.58, 2.58, 2.59, 2.6, 2.64], "Ru": [2.84, 2.99, 3.02, 3.04], "species C": [2.28]}, "height_over_the_clean_face's_outermost_heavy_atom_ang": 0.0, "binding_energy_eV": {"r²SCAN": 278.81, "RPBE": 278.84, "PBEsol": 278.81}, "shifts": [{"from": "the substrate's own line", "eV": {"r²SCAN": 0.15, "RPBE": 0.13, "PBEsol": 0.13}, "initial-state_part_in_r²SCAN_eV": 0.2, "final-state_part_in_r²SCAN_eV": -0.05}], "in_r²SCAN": {"bader_charge_without_and_with_the_hole_e": [-1.65, -1.52], "correction_for_the_hole's_images_already_included_eV": 0.0}}, {"line": "Ru 3d5/2", "atom": "Ru7", "which_is": "surface Ru bonded to H, 6 Al and 4 Ru", "atoms_like_it_with_itself": 1, "bond_lengths_ang": {"H": [2.06], "Al": [2.56, 2.57, 2.57, 2.57, 2.58, 2.59], "Ru": [2.99, 2.99, 3.0, 3.04]}, "height_over_the_clean_face's_outermost_heavy_atom_ang": 0.0, "binding_energy_eV": {"r²SCAN": 278.52, "RPBE": 278.55, "PBEsol": 278.54}, "shifts": [{"from": "the substrate's own line", "eV": {"r²SCAN": -0.15, "RPBE": -0.16, "PBEsol": -0.14}, "initial-state_part_in_r²SCAN_eV": -0.08, "final-state_part_in_r²SCAN_eV": -0.07}], "in_r²SCAN": {"bader_charge_without_and_with_the_hole_e": [-1.78, -1.6], "correction_for_the_hole's_images_already_included_eV": 0.0}}, {"line": "Ru 3d5/2", "atom": "Ru8", "which_is": "surface Ru bonded to 6 Al and 4 Ru, and to C and Si of the species", "atoms_like_it_with_itself": 1, "bond_lengths_ang": {"Al": [2.59, 2.6, 2.61, 2.63, 2.78, 2.82], "Ru": [2.84, 3.05, 3.19, 3.21], "species C": [2.21], "species Si": [2.44]}, "height_over_the_clean_face's_outermost_heavy_atom_ang": 0.3, "binding_energy_eV": {"r²SCAN": 279.08, "RPBE": 279.09, "PBEsol": 279.05}, "shifts": [{"from": "the substrate's own line", "eV": {"r²SCAN": 0.42, "RPBE": 0.38, "PBEsol": 0.36}, "initial-state_part_in_r²SCAN_eV": 0.42, "final-state_part_in_r²SCAN_eV": 0.0}], "in_r²SCAN": {"bader_charge_without_and_with_the_hole_e": [-1.46, -1.4], "correction_for_the_hole's_images_already_included_eV": 0.0}}, {"line": "Ru 3d5/2", "atom": "Ru9", "which_is": "surface Ru bonded to 6 Al and 4 Ru, and to N of the species", "atoms_like_it_with_itself": 1, "bond_lengths_ang": {"Al": [2.57, 2.57, 2.59, 2.6, 2.66, 2.66], "Ru": [3.0, 3.05, 3.08, 3.08], "species N": [2.22]}, "height_over_the_clean_face's_outermost_heavy_atom_ang": 0.2, "binding_energy_eV": {"r²SCAN": 278.91, "RPBE": 278.93, "PBEsol": 278.91}, "shifts": [{"from": "the substrate's own line", "eV": {"r²SCAN": 0.25, "RPBE": 0.22, "PBEsol": 0.22}, "initial-state_part_in_r²SCAN_eV": 0.32, "final-state_part_in_r²SCAN_eV": -0.07}], "in_r²SCAN": {"bader_charge_without_and_with_the_hole_e": [-1.53, -1.39], "correction_for_the_hole's_images_already_included_eV": 0.0}}], "agreement_of_the_functionals": {"shifts_whose_sign_they_agree_on": 9, "shifts_whose_sign_they_disagree_on": 0, "their_mean_span": "0.10 eV, or 19% of the shifts' mean size"}, "clean_face's_top_atoms'_binding_energies_in_r²SCAN_eV": ["Ru bonded to 6 Al and 4 Ru, 0.0 Å deep: 278.53", "Ru bonded to 8 Al and 6 Ru, 2.1 Å deep: 278.81"], "structure": {"about": "In Å, with z along the outward normal. The atoms with lines are numbered, and the rest of the species and the slab's nearest atoms follow.", "cell_ang": [[11.907, 0.0, 0.0], [-5.954, 8.42, 0.0], [0.0, 0.0, 23.0]], "atoms": ["Si1 0.00 0.00 0.00", "N2 1.81 0.19 0.00", "C3 -2.84 0.26 -0.48", "Si4 3.01 -0.55 1.08", "C5 2.98 -2.42 1.08", "Ru6 -4.13 0.04 -2.34", "Ru7 4.74 0.05 -2.35", "Ru8 -1.30 0.07 -2.06", "Ru9 1.74 0.04 -2.21", "H 2.63 -2.86 0.14", "H 4.00 -2.79 1.24", "H 2.35 -2.80 1.88", "C 4.68 0.12 0.59", "H 4.69 1.21 0.52", "H 5.08 -0.32 -0.35", "H 5.44 -0.16 1.33", "C 2.68 0.07 2.82", "H 1.70 -0.24 3.20", "H 2.73 1.16 2.88", "H 3.44 -0.33 3.50", "C -0.26 -1.61 0.96", "C -0.45 1.40 1.21", "H -2.74 1.20 0.06", "H -2.69 -0.54 0.25", "H -4.03 0.20 -0.55", "H 0.26 -2.46 0.50", "H 0.09 -1.52 1.99", "H -1.32 -1.88 0.99", "H -1.42 1.23 1.68", "H -0.47 2.37 0.73", "H 0.30 1.43 2.01", "H 1.98 1.20 0.09", "Al -2.71 0.05 -4.46", "Al 6.24 -2.03 -2.40", "Al 3.22 0.05 -4.43", "Al 6.20 0.05 -4.46", "Al 6.24 2.13 -2.40", "Al 0.22 -2.02 -2.40", "Al 3.23 -2.04 -2.44", "Al -2.71 -2.12 -2.42", "Al 3.24 2.16 -2.42", "Al 0.22 2.14 -2.40", "Al -2.73 2.23 -2.43", "Al 0.25 0.05 -4.42", "Ru 4.72 -2.04 -4.49", "Ru 4.72 2.15 -4.48", "Ru -4.21 -2.04 -4.49", "Ru -4.23 4.29 -2.41", "Ru -4.21 2.15 -4.50", "Ru 1.73 -2.04 -4.48", "Ru 1.73 2.14 -4.47", "Ru -1.23 2.15 -4.48", "Ru -1.24 -2.04 -4.47", "Ru -1.22 4.28 -2.41"]}, "run_times": ["the ground state of a slab in VASP, in PBEsol and then RPBE and then r²SCAN (92 atoms): 1,524 s on 16 vCPUs (AMD EPYC).", "a core hole of a slab in VASP, in PBEsol and then RPBE and then r²SCAN, 9 runs (92 atoms): 878 to 1,964 s each on 16 vCPUs (AMD EPYC)."]}